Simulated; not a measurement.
{"formula": "V15Cr", "space_group": "Cmmm", "property": "relaxed structure and formation energy", "method": {"name": "r²SCAN", "program": "dft", "known_error": "On magnetic metals in our tests, it missed measured formation enthalpies by 0.08 eV per atom and volumes by 2% on average. Its competing phases and elements may have used any of our builds. Put on one zero, their energies agreed within 0.13 meV per atom in nine of ten, but about one magnetic run in fifty ended in another state."}, "notes": ["A learned potential took the relaxation's first steps, and DFT finished it. No distortion of lower symmetry was looked for, except any that an order of spins or orbitals brings, so the crystal may be unstable against one.", "The hull is built from a list of measured and predicted phases of these elements, in the same method. Most of those were relaxed by a learned potential and then loosely by DFT, which in a few left the potential's cell as it was.", "In our tests the cohesive energies of 22 transition metals missed by 0.4 eV per atom on average, and a compound carries its elements' errors in proportion.", "The states at the Fermi level are averaged over about 0.1 eV.", "A label such as V1 counts that element's sites, in the structure's order.", "The formation energy is relative to bcc V and antiferromagnetic bcc Cr.", "Our list of phases has no other structure of this formula, so none was compared.", "r²SCAN puts the magnetic metals Cr, Fe and Co too low in energy beside many of their compounds, so one that has been made can seem unstable, most of all where that element is among its competing phases. In our tests, the formation energies of CoSb, Co₂P, Zr₂Co, HfCo₂, FeGe, FeSi and Cr₃Si lay about 0.1 to 0.2 eV per atom above measured ones, but those of Pt's alloys with Cr or Fe (CrPt₃, FePt, FePt₃ and Fe₃Pt) lay about as far below.", "r²SCAN can give a metal moments that are too large, or that the real one lacks, and can choose the wrong order."], "structure": {"cell": {"a": 5.965, "b": 8.457, "c": 8.401}, "sites": [["V", "2a", 0, 0, 0], ["V", "2b", 0.5, 0, 0], ["V", "2c", 0.5, 0, 0.5], ["V", "4e", 0.25, 0.25, 0], ["V", "4f", 0.25, 0.25, 0.5], ["V", "8n", 0, 0.2519, 0.2494], ["V", "8o", 0.2449, 0, 0.2595], ["Cr", "2d", 0, 0, 0.5]], "relaxed_in": "r²SCAN", "before_relaxation": {"source": "a guess, made by putting other elements into another crystal's structure, and relaxing or resizing it with learned potentials", "space_group": "Cmmm", "cell": {"a": 5.951, "b": 8.399, "c": 8.405}, "sites": [["V", "2a", 0, 0, 0], ["V", "2b", 0.5, 0, 0], ["V", "2c", 0.5, 0, 0.5], ["V", "4e", 0.25, 0.25, 0], ["V", "4f", 0.25, 0.25, 0.5], ["V", "8n", 0, 0.2518, 0.2492], ["V", "8o", 0.2457, 0, 0.2556], ["Cr", "2d", 0, 0, 0.5]]}}, "values": {"formation_energy_eV_per_atom": 0.005, "energy_above_hull_meV_per_atom": 5, "cohesive_energy_eV_per_atom": 4.59, "band_gap_eV": 0.0, "states_at_fermi_level_per_eV_per_atom": 1.47, "unenhanced_sommerfeld_coefficient_mJ_per_K2_per_mol_of_atoms": 3.47, "density_g_per_cm3": 6.4, "volume_Å3_per_atom": 13.24, "magnetic_order": "antiferromagnetic", "kind_of_order_is_decided_in_this_method": true, "net_moment_μB_per_formula_unit": 0.0, "dimensions_of_bonding": 3, "is_polar": false, "nearest_neighbours_Å": {"V–Cr": 2.49, "V–V": 2.53}, "neighbours": {"V1 and V4": "14 V (8 at 2.57 to 2.62 and 6 at 2.98 to 3.04 Å)", "V2": "14 V at 2.59 to 2.98 Å", "V3": "12 V (4 at 2.53, 4 at 2.59 and 4 at 2.97 Å) and 2 Cr at 2.98 Å", "V5": "12 V (6 at 2.58 to 2.59 and 6 at 2.92 to 2.98 Å) and 2 Cr at 2.59 Å", "V6": "13 V (8 at 2.57 to 2.59 and 5 at 2.97 to 2.99 Å) and 1 Cr at 3.00 Å", "V7": "1 Cr at 2.49 Å and 13 V at 2.53 to 3.04 Å", "Cr": "14 V (8 at 2.49 to 2.59 and 6 at 2.98 to 3.00 Å)"}, "lowest_mixture_of_other_formulas": [{"formula": "V", "share_of_atoms": 0.938}, {"formula": "Cr", "share_of_atoms": 0.062}], "energy_above_that_mixture_meV_per_atom": 5}, "notes_on_the_results": {"notes": ["The relaxed crystal is itself among the listed phases, one built by analogy with a form of V₁₄WCr."]}, "run_times": {"relaxation_and_ground_state": ["The learned potential PET-OMat, first guess at the structure, which DFT may not use (16 atoms): 12 s on 4 vCPUs (AMD EPYC).", "r²SCAN single point (16 atoms, 48 k-points, spin-polarised): 1.9 min on 4 vCPUs (AMD EPYC).", "r²SCAN single point (16 atoms, 240 k-points, spin-polarised, light settings): 4.8 min on 16 vCPUs (AMD EPYC).", "r²SCAN relaxation, 11 runs: from 15 s (16 atoms, 245 k-points, 6 steps) to 3.5 min (32 atoms, 540 k-points, spin-polarised, 4 steps) on 16 vCPUs (AMD EPYC), summing to 20 min.", "r²SCAN single point (16 atoms, 240 k-points, light settings): 19 s on 4 vCPUs (AMD EPYC).", "r²SCAN single point, 90 runs: from 14 s to 3.3 min (both of those: 16 atoms, 240 k-points, spin-polarised, light settings) on 16 vCPUs (AMD EPYC), summing to 84 min.", "r²SCAN single point with band energies (32 atoms, 540 k-points, bands at 120 k-points, spin-polarised): 4.0 min on 16 vCPUs (AMD EPYC).", "Together these used 30 vCPU-hours."]}}